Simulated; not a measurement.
{"formula": "CsMnRuCl6", "space_group": "P312", "property": "effective masses", "method": {"name": "r²SCAN+U+rVV10 without spin–orbit coupling or phonons, as the bare bands' conductivity masses, averaged over each edge's carriers at 300 K", "program": "The DFT code and BoltzTraP2 26.3.1"}, "notes": ["A carrier's mass is the harmonic mean over directions.", "The distance to the next band is the least at one k-point, among the states within 0.1 eV of the edge.", "The masses are averaged over magnetic domains.", "A density-of-states mass is that of one band with both spins which would hold as many carriers.", "The moments are held in their order, which a real crystal may have lost at 300 K. Another order, even of nearly the same energy, can halve or double a heavy mass.", "These masses can depend strongly on the U, and with the same U two codes differed by a quarter in one of our tests. Real carriers in such a crystal may hop as small polarons, which are left out.", "Coordinates of k are in the reciprocal axes of the conventional cell.", "The remaining notes are on the crystal's structure and ground state.", "r²SCAN+U+rVV10 can choose the wrong magnetic order, or give one to a crystal that really has none."], "caution": "Some of these results are doubtful; see the notes after them.", "structure": {"cell": {"a": 6.33, "c": 7.801}, "sites": [["Cs", "1a", 0, 0, 0], ["Mn", "1d", "1/3", "2/3", 0.5], ["Ru", "1f", "2/3", "1/3", 0.5], ["Cl", "6l", 0.3739, 0.0189, 0.6777]], "relaxed_in": "r²SCAN+U+rVV10 (U = 1.7 eV on Mn)", "starting_structure": "a calculated one from the Alexandria database"}, "values": {"electron_mass_mₑ": 10, "electron_masses_by_direction_mₑ": {"in the ab plane": 7.6, "along c": 40}, "electron_density_of_states_mass_mₑ": 8.3, "effective_density_of_conduction_states_at_300_K_per_cm3": 6e+20, "conduction_bottom_at": "near k = (0.24, 0.24, 0.22)", "distance_to_the_next_conduction_band_of_its_spin_eV": 1.54, "distance_to_the_conduction_bottom_of_the_other_spin_eV": 1.38, "hole_mass_mₑ": 10, "hole_masses_by_direction_mₑ": {"in the ab plane": 7.5, "along c": 39}, "hole_density_of_states_mass_mₑ": 8.4, "effective_density_of_valence_states_at_300_K_per_cm3": 6.1e+20, "valence_top_at": "L", "distance_to_the_next_valence_band_of_its_spin_eV": 0.03, "distance_to_the_valence_top_of_the_other_spin_eV": 0.39}, "ground_state": {"method": "r²SCAN+U+rVV10", "program": "dft", "energy_above_hull_meV_per_atom": 54, "magnetic_order": "ferrimagnetic", "kind_of_order_is_decided_in_this_method": false}, "notes_on_the_results": {"notes": ["HSE06 puts the conduction bottom at M, so the electrons' masses may differ from these.", "The gap of these bands, 0.54 eV, is well under HSE06's, 2.00, but HSE06 can overstate the gaps of such compounds, so either may be the nearer.", "The real crystal may be a metal, without these band edges.", "The remaining notes are on the crystal's structure and ground state.", "The magnetic order is undecided, since the lowest states are too close to rank with confidence.", "A distortion to a lower symmetry strains the crystal by up to 0.3% and shifts atoms by up to 0.03 Å, which is averaged out in the structure that is given.", "The crystal has moments on Ru, which has no U, and in our tests on such compounds the gap in r²SCAN+U+rVV10 was typically a third of HSE06's.", "The ground state leaves out spin–orbit coupling, which is strong on Ru, and can change or remove the moments, and with them the order and any gap."], "on_the_method": {"known_error": "We have no test on magnets or on bands as narrow as its electrons' and holes', whose masses depend strongly on the functional and the U, and whose real carriers often hop as small polarons."}}, "run_times": {"this_property": ["r²SCAN+U+rVV10 single point with band energies, 5 runs (9 atoms, 144 k-points, spin-polarised): from 30 s (bands at 60 k-points) to 1.8 min (bands at 320 k-points) on 16 vCPUs (Intel Xeon), summing to 5.3 min.", "BoltzTraP2, band interpolation and Boltzmann transport (9 atoms, 5 bands, 370 irreducible k-points): 4 s on 4 vCPUs (AMD EPYC).", "Together these used 85 vCPU-minutes."]}}